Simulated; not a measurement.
{"formula": "SrWF5", "space_group": "C2/c", "property": "lattice thermal conductivity", "of": {"temperature_K": 300}, "method": {"name": "the phonons' Boltzmann equation with three-phonon, four-phonon and isotope scattering but none by spins, and wave-like tunnelling between branches, on forces from r²SCAN+U", "program": "The DFT code, phono3py 4.13 and FourPhonon 1.3, with our own scripts for the force constants", "known_error": "In our tests near 300 K, some in PBEsol, crystals that were too anharmonic for this method or had imaginary modes came out at 0.3 to 4 times the measured value."}, "notes": ["The crystal is taken as perfectly ordered, and any mixing of its elements on one kind of site, as in a solid solution, would usually lower the conductivity, and greatly if their masses differ widely.", "The forces are those of the antiferromagnetic state that was calculated, at 0 K. Heat that the spins carry is left out, and so is their scattering of phonons. That scattering would lower the lattice's part, above all where the spins are disordered. In our test at 300 K, MnF₂, MnO and MnTe, and NiO and Fe₂O₃ with a U, came out at 0.7 to 1.4 times their measured conductivities, but Cr₂O₃ at 3.4 times.", "An element's sites are numbered in the order in which the structure lists them.", "Wavevectors q are in the reciprocal axes of the conventional cell.", "The values leave out spin–orbit coupling.", "The remaining notes are on the crystal's structure and ground state.", "The gap in r²SCAN+U may be too narrow, but a U on Mo or W can also open a gap in a crystal that is really a metal.", "The magnetic orders were compared without spin–orbit coupling, which is strong on W, and can change which is lowest.", "r²SCAN+U can choose the wrong magnetic order, or give one to a crystal that really has none."], "caution": "Some of these results are doubtful; see the notes after them.", "values": {"conductivity_W_per_m_K": null}, "structure": {"cell": {"a": 9.651, "b": 7.013, "c": 8.029, "beta": 114.4}, "sites": [["Sr", "4e", 0, 0.4621, 0.25], ["W", "4a", 0, 0, 0], ["F", "4e", 0, 0.0935, 0.25], ["F", "8f", 0.0074, 0.295, 0.9741], ["F", "8f", 0.2318, 0.0222, 0.6186]], "relaxed_in": "r²SCAN+U (U = 3 eV on W)", "starting_structure": "a calculated one from the Alexandria database"}, "ground_state": {"method": "r²SCAN+U", "program": "dft", "energy_above_hull_meV_per_atom": 48, "magnetic_order": "antiferromagnetic"}, "notes_on_the_results": {"notes": ["The conductivity isn't settled, since at 300 K the calculated widths of its phonons are on average 20.1% of their frequencies, counting none as over 100%, and we trust this perturbation theory only up to 8%. Without four-phonon scattering, whose calculated rates are unsure once they are so high, the mean width would be 6.0%. The fitted force constants give no imaginary phonon.", "The solution itself came to 1.06 W/(m K), as a mean over directions. That and the figures below may be far off, and count as no values. In our tests, crystals that were too anharmonic mostly came out at 0.4 to 0.9 times their measured conductivities, but CuI at 4 times. The force constants were fitted to the forces in 100 randomly displaced supercells, with Born charges found by perturbation theory with PBEsol+U, on the crystal as relaxed in that, with a U of 6.2 eV on W.", "By direction, the solution came to 1.22 W/(m K) along a, 0.79 along b and 1.14 along c, and its principal values are 0.79, 1.13 and 1.27. The lowest lies along b.", "The heat capacity is 2.05 MJ/(m³ K). In displacements as large as classical thermal motion's, the cubic forces are 22% of the harmonic ones. The strongest bonds set that figure, which says little of a loosely held atom. Over all the modes, most of which carry little heat, the phonons' widths are on average 20.1% of their frequencies, and would be 6.0% without four-phonon scattering. Four-phonon collisions make 39% of the scattering of those that carry the heat.", "Half of the heat is carried by phonons below 36 cm⁻¹, and nine tenths below 291, in a spectrum that reaches 589 and whose widest gap runs from 343 to 410. Half is carried by free paths of over 3.3 nm, in modes that hold 0.96% of the heat capacity. Half is carried by phonons that are faster than 2.4 km/s, and half by those that live longer than 1.4 ps. These medians follow whichever modes still carry the heat, so more scattering can raise them.", "By frequency, in steps of 50 cm⁻¹ from zero, the shares of the heat are 58, 14, 8, 5, 3, 2, 3, 0 and 3%, with 3% above 450. By branch, counted from the lowest at each wavevector, the first 6 carry 35, 21, 3, 1, 1 and 1%, and the other 36 together 38%.", "These are the 8 modes with the largest shares of the heat on this mesh of 630 wavevectors, each with its number of equivalent wavevectors, its frequency, speed and lifetime, and their joint share: branch 1 at q = (0, 1/9, 1/7), ×4, 19 cm⁻¹, 5.3 km/s, 5.0 ps, 3.5%; branch 1 at q = (0, 0, 1/7), ×2, 15 cm⁻¹, 2.4 km/s, 39 ps, 3.4%; branch 2 at q = (0, 1/9, 0), ×2, 13 cm⁻¹, 2.4 km/s, 43 ps, 2.9%; branch 2 at q = (0, 0, 1/7), ×2, 18 cm⁻¹, 6.2 km/s, 4.9 ps, 2.8%; branch 2 at q = (1/5, 0, −1/7), ×2, 29 cm⁻¹, 4.7 km/s, 6.0 ps, 2.2%; branch 1 at q = (0, 2/9, 1/7), ×4, 21 cm⁻¹, 5.4 km/s, 3.8 ps, 2.2%; branch 1 at q = (1/5, 1/9, −2/7), ×4, 18 cm⁻¹, 5.0 km/s, 3.8 ps, 2.1%; branch 2 at q = (1/5, 1/9, −1/7), ×4, 32 cm⁻¹, 5.9 km/s, 2.0 ps, 1.9%. The modes nearest Γ also stand for the longer waves that the mesh misses, so their shares, and those of the lowest frequencies, depend on the mesh. The four-phonon rates are sampled at random, so the lifetime and share of a mode that is scattered mostly that way can be far off.", "It would be 122% higher without four-phonon scattering, the same with one isotope of each element, and the same by relaxation times, which treat every collision as resisting the flow. The rise without four-phonon scattering is more than those collisions' share suggests, partly since it rests on modes with little other scattering, which are sampled coarsely. Tunnelling between modes gives 39% of it, or 0.41 W/(m K), which is left out of the shares of the heat above. Our own correction for the longest sound waves, which phono3py's mesh samples poorly, gives 6% of the conductivity. In grains of 100 nm, whose walls scatter every phonon, it is 0.99 W/(m K), or 93% as much. That includes 0.41 W/(m K) of tunnelling, which was calculated again with the walls' scattering added to the modes' widths. Of the heat in those grains, tunnelling aside, half is carried below 41 cm⁻¹ and nine tenths below 303, and the lowest three branches carry 54%. With tunnelling, the conductivity within such a grain is 1.14 W/(m K) along a, 0.73 along b and 1.05 along c. Tunnelling isn't calculated again for the mean values without four-phonon scattering and with one isotope of each element, but is held at 0.41 W/(m K).", "By the fitted force constants, the lowest optical mode at Γ is 39 cm⁻¹, with 100% of its kinetic energy on F (58% on F3 and 40% on F2); and the lowest mode of the waves that double the cell, at the zone-boundary point q = (1, 0, 0), is 25 cm⁻¹, moving the atoms mostly along c, with 52% of its kinetic energy on W, 26% on Sr and 22% on F. Under 40 cm⁻¹ the fit can be off by tens of cm⁻¹, and can hide a weak instability. A mode can be low because its atoms are heavy, so these shares needn't show which atom is held most loosely.", "At 300 K its phonons are strongly damped. Heat then also shifts their frequencies, which is left out, and can change the value by a third or more.", "A separate calculation of its harmonic spectrum, by frozen waves, found no imaginary mode at its own wavevectors.", "The remaining notes are on the crystal's structure and ground state.", "The lowest calculated mixture of competing phases rests on the fitted energy of W, with which that metal's compounds are usually off by 0.1 eV for each of its atoms, and seldom by over 0.3. Alloys and other metal-rich compounds of W are left out in r²SCAN+U, and one of them might lower the mixture."]}, "run_times": {"this_property": ["Drawing of randomly displaced supercells: 2 s on 4 vCPUs (AMD EPYC).", "r²SCAN+U single point, 94 runs (spin-polarised): from 7 s (70 atoms, 2 k-points) to 52 s (70 atoms, 2×2×2 k-mesh) on 16 vCPUs, summing to 31 min.", "r²SCAN+U single point, 10 runs (42 atoms, 4 k-points, spin-polarised): 41 to 58 s each on 4 vCPUs (Intel Xeon), summing to 8.6 min.", "PBEsol+U single point (14 atoms, 45 k-points, spin-polarised): 15 s on 4 vCPUs (Intel Xeon).", "PBEsol+U single point (14 atoms, 192 k-points, spin-polarised): 28 s on 16 vCPUs (Intel Xeon).", "PBEsol+U relaxation (14 atoms, 45 k-points, spin-polarised, 5 steps): 11 s on 16 vCPUs (Intel Xeon).", "PBEsol+U single point with band energies, 2 runs (14 atoms, 192 k-points, spin-polarised): 17 s (bands at 180 k-points) and 18 s (bands at 29 k-points) on 16 vCPUs (Intel Xeon).", "PBEsol+U DFPT permittivity and Born charges with their ground state (14 atoms, 45 k-points, further k-points of its own for the field's response, spin-polarised): 39 s on 16 vCPUs (Intel Xeon).", "phono3py and FourPhonon, phonon Boltzmann transport with three-phonon scattering and randomly sampled four-phonon processes, after a fit of force constants to given forces (14 atoms, 630 three-phonon q-points): 7.5 min on 16 vCPUs (Intel Xeon).", "Together these used 11 vCPU-hours."]}}